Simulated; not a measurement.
{"formula": "NaBaUN3", "space_group": "C2/c", "property": "relaxed structure and formation energy", "method": {"name": "r²SCAN", "program": "dft", "known_error": "On compounds of Pa to Cm in our tests, with or without rVV10, it missed over 50 measured formation enthalpies by 0.07 to 0.08 eV per atom and 147 volumes by 2.2% on average. Its competing phases and elements may have used any of our builds. Put on one zero, their energies agreed within 0.13 meV per atom in nine of ten, but about one magnetic run in fifty ended in another state."}, "notes": ["A learned potential took the relaxation's first steps, and DFT finished it. No distortion of lower symmetry was looked for, except any that an order of spins or orbitals brings, so the crystal may be unstable against one.", "The values with spin–orbit coupling rest on a further run, with no atom moved. All the others leave it out. With Pa to Cm we haven't tested the coupling's effect on the formation energy against measurement, and it can differ much between functionals and between programs.", "The hull is built from a list of measured and predicted phases of these elements, in the same method. Most of those were relaxed by a learned potential and then loosely by DFT, which in a few left the potential's cell as it was.", "In our tests the cohesive energies of Th to Cm missed by up to 1 eV per atom.", "A label such as N1 counts that element's sites, in the structure's order.", "The formation energy is relative to bcc Na, bcc Ba, α-U and N₂ molecules.", "Our list of phases has no other structure of this formula, so none was compared.", "In our tests against measurement, r²SCAN bound U₂N₃ too strongly, by 0.12 to 0.15 eV per atom, though it had UN's formation energy right.", "Uranium has no stable isotope, so this crystal is radioactive.", "The gap in r²SCAN is typically 20 to 30% too narrow, by our tests.", "With spin–orbit coupling a gap in r²SCAN is usually too narrow, so it needn't be nearer the real one than the gap without."], "values": {"formation_energy_eV_per_atom": -1.058, "energy_above_hull_meV_per_atom": 32, "cohesive_energy_eV_per_atom": 4.88, "band_gap_eV": 1.11, "gap_is_direct": false, "least_direct_gap_eV": 1.19, "density_g_per_cm3": 6.81, "volume_Å3_per_atom": 17.89, "magnetic_order": "none", "formation_energy_with_spin_orbit_eV_per_atom": -1.09, "band_gap_with_spin_orbit_eV": 0.97, "least_direct_gap_with_spin_orbit_eV": 1.04, "dimensions_of_bonding": 3, "is_polar": false, "nearest_neighbours_Å": {"U–N": 1.99, "Na–N": 2.52, "Ba–N": 2.95}, "neighbours": {"Na": "5 N (1 at 2.52, 2 at 2.58 and 2 at 2.59 Å) [NaN₅ trigonal bipyramid]", "Ba": "8 N at 2.95 to 3.20 Å [distorted BaN₈ cube]", "U": "5 N (1 at 1.99, 2 at 2.09 and 2 at 2.26 Å), 2 Na at 3.41 Å and 2 U at 3.43 Å [distorted UN₅ trigonal bipyramid]", "N1": "1 U at 1.99 Å, 1 Na at 2.52 Å and 4 Ba (2 at 2.98 and 2 at 3.00 Å)", "N2": "2 U at 2.09 and 2.26 Å (104° apart), 2 Na at 2.58 and 2.59 Å and 2 Ba at 2.95 and 3.20 Å"}, "shortest_distances_of_other_pairs_Å": {"Na–Na": 3.43, "Ba–U": 3.72, "Na–Ba": 3.73, "Ba–Ba": 3.75}, "lowest_mixture_of_other_formulas": [{"formula": "NaUN2", "space_group": "R-3m", "share_of_atoms": 0.5, "formation_energy_eV_per_atom": -1.274, "structure_is_from": "Alexandria"}, {"formula": "Ba3UN4", "space_group": "Pmn2_1", "share_of_atoms": 0.333, "formation_energy_eV_per_atom": -1.103, "structure_is_by_analogy": true}, {"formula": "BaN2", "space_group": "C2/c", "share_of_atoms": 0.125, "formation_energy_eV_per_atom": -0.68, "structure_is_from": "the Materials Project"}, {"formula": "Na", "share_of_atoms": 0.042}], "energy_above_that_mixture_meV_per_atom": 32}, "structure": {"cell": {"a": 5.936, "b": 12.358, "c": 5.985, "beta": 101.99}, "sites": [["Na", "4e", 0, 0.0675, 0.25], ["Ba", "4e", 0, 0.7506, 0.25], ["U", "4e", 0, 0.4321, 0.25], ["N", "4e", 0, 0.2711, 0.25], ["N", "8f", 0.1942, 0.4454, 0.9975]], "relaxed_in": "r²SCAN", "before_relaxation": {"source": "a calculated one from the Alexandria database", "space_group": "C2/c", "cell": {"a": 5.989, "b": 12.494, "c": 6.042, "beta": 101.58}, "sites": [["Na", "4e", 0, 0.0679, 0.25], ["Ba", "4e", 0, 0.7478, 0.25], ["U", "4e", 0, 0.4333, 0.25], ["N", "4e", 0, 0.273, 0.25], ["N", "8f", 0.1907, 0.4465, 0.991]]}}, "notes_on_the_results": {"notes": ["Through its 5 N, Na shares edges with 2 Na, 5 Ba and 2 U, and corners with 2 Ba and 5 U. Through its 8 N, Ba shares faces with 2 Ba, edges with 5 Na, 2 Ba and 5 U, and corners with 2 Na, 4 Ba and 2 U. Through its 5 N, U shares edges with 2 Na, 5 Ba and 2 U, and corners with 5 Na and 2 Ba.", "No moments survive from a start with parallel spins.", "The band gap is indirect, from Γ to a point near k = (0.47, 0, 0.28). The least direct gap lies at Γ. Here k is in the reciprocal axes of the conventional cell."]}, "run_times": {"relaxation_and_ground_state": ["The learned potential PET-OMat, first guess at the structure, which DFT may not use (12 atoms): 10 s on 4 vCPUs (AMD EPYC).", "r²SCAN single point, 3 runs (12 atoms): from 11 s (36 k-points) to 30 s (200 k-points) on 4 vCPUs (Intel Xeon), summing to 61 s.", "r²SCAN relaxation (12 atoms, 45 k-points, 12 steps): 2.0 min on 4 vCPUs (Intel Xeon).", "r²SCAN single point with band energies (12 atoms, 45 k-points, bands at 95 k-points): 7 s on 16 vCPUs (Intel Xeon).", "r²SCAN single point with band energies, 2 runs (12 atoms, 45 k-points): 13 s (bands at 11 k-points) and 14 s (bands at 16 k-points) on 4 vCPUs.", "r²SCAN+SOC single point with band energies, 2 runs (12 atoms, 36 k-points): 7 s (with a search for the band edges over many further k-points) and 8 s (bands at 13 k-points) on 16 vCPUs (AMD EPYC).", "Together these used 21 vCPU-minutes."]}}